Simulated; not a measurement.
{"formula": "TlCaVBr6", "space_group": "C2/c", "property": "refractive index and optical absorption", "method": {"name": "r²SCAN+U+rVV10 by independent particles, moved to HSE06's gap, without excitons, local fields, phonons or spin–orbit coupling", "program": "dft", "known_error": "We have no test on magnets, and in our tests on 54 other crystals with direct gaps over 1.2 eV, it missed the refractive index measured below the gap by 3% on average."}, "notes": ["In a magnet one shift for all transitions is crude, and those within an ion's own shell, which colour many such crystals, are missing. If p, d or f levels of Tl form a band edge, spin–orbit coupling mixes them, which can brighten a weak or forbidden transition, though not one that parity forbids.", "HSE06 can hold up moments and open a false gap in a compound that is really a metal, as many with one d electron or a mixed valence are.", "The onsets share the error of HSE06's gap. In our tests on 44 magnetic insulators of 3d metals, HSE06 missed the measured gap, mostly an edge of absorption, by 0.7 eV on average, and was usually too wide.", "The remaining notes are on the crystal's structure and ground state.", "The crystal's structure is within 0.1 Å of space group P-31c.", "In our tests on five chlorides and bromides, the gap in r²SCAN with a U was up to 1.5 eV too narrow.", "r²SCAN+U+rVV10 can choose the wrong magnetic order, or give one to a crystal that really has none.", "With a U, an order of the d orbitals can distort a crystal far more than it really does."], "caution": "Some of these results are doubtful; see the notes after them.", "values": {"refractive_index_at_long_wavelengths": 1.97, "electronic_permittivity": 3.88, "refractive_index_at_589_nm": 2.13, "refractive_index_at_589_nm_by_polarisation": {"at 31° from a": 2.08, "along b": 2.13, "at 32° from c": 2.17}, "birefringence_at_long_wavelengths": 0.026, "birefringence_at_589_nm": 0.091, "abbe_number": null, "onset_of_direct_absorption_at_1_per_μm_eV": 2.2, "onset_above_band_gap_eV": 0.25, "onset_of_direct_absorption_at_10_per_μm_eV": 3.72, "direct_absorption_at_589_nm_per_μm": 0.098, "efficiency_of_an_ideal_solar_cell_0.5_μm_thick_by_direct_absorption_percent": 15.9}, "structure": {"cell": {"a": 7.089, "b": 12.369, "c": 13.505, "beta": 90.35}, "sites": [["Tl", "4a", 0, 0, 0], ["Ca", "4e", 0, 0.3352, 0.25], ["V", "4e", 0, 0.6682, 0.25], ["Br", "8f", 0.1244, 0.4824, 0.8639], ["Br", "8f", 0.1611, 0.1935, 0.8628], ["Br", "8f", 0.2086, 0.1775, 0.3618]], "relaxed_in": "r²SCAN+U+rVV10 (U = 1 eV on V)", "starting_structure": "a calculated one from the Alexandria database"}, "ground_state": {"method": "r²SCAN+U+rVV10", "program": "dft", "energy_above_hull_meV_per_atom": 48, "magnetic_order": "ferromagnetic", "kind_of_order_is_decided_in_this_method": false}, "notes_on_the_results": {"notes": ["Every transition is moved up by 0.90 eV, which makes the least direct gap 2.07 eV, as in HSE06. The band gap in HSE06 is 1.94 eV, and without phonons nothing is absorbed between the two.", "The transition across r²SCAN+U+rVV10's least direct gap, at Γ, is weak: its Kane energy 2|p|²/m is 0.04 eV, as a mean over polarisations. The first transition at that point whose mean Kane energy is 1 eV or more lies 2.43 eV higher.", "The polarisations' onsets lie close together: their spread, from where one reaches 1 per μm to where all do, is 0.07 eV.", "Up to 9 eV, the mean ε₂, smoothed by 0.1 eV, has 5 peaks, of which the lowest in energy and the most prominent are 0.63 at 2.4 eV, 2.6 at 4.9 eV, 4.6 at 6.3 eV and 4.7 at 7.1 eV.", "Light of 589 nm lies above the direct gap, so the index there is the real part of a complex one, which we haven't tested and which can change fast with the wavelength. The mean index rises by 0.0092 from 656 to 486 nm, for an Abbe number of 123.0, which doesn't count, since the crystal absorbs at or near those wavelengths.", "Sunlight (AM1.5G) offers 15.9 mA/cm² above the band gap of 1.94 eV, of which a film 500 nm thick on a mirror, with no reflection at its front, absorbs 10.6 by direct transitions. With only the radiative loss of a perfect absorber with that gap, a film's efficiency would be 15.9%.", "The remaining notes are on the crystal's structure and ground state.", "The crystal's relaxation began in space group P-31c with 18 atoms in the primitive cell, and didn't keep that symmetry.", "The magnetic order is undecided, since the lowest states are too close to rank with confidence. The spins lie 7.1 Å or more apart and hardly couple, so they would be paramagnetic at all but the lowest temperatures.", "The gap depends on the order: in r²SCAN+U+rVV10 and on the same k-points, another state, with opposed spins and no net moment, has a gap that is 0.07 eV wider."]}, "run_times": {"this_property": ["HSE06 single point with band energies (18 atoms, 18 k-points, bands at 4 k-points, spin-polarised): 93 s on 32 vCPUs (Intel Xeon).", "r²SCAN+U+rVV10 single point with independent-particle optics (18 atoms, 80 k-points, 202 bands, k·p interpolation between the k-points, spin-polarised): 1.8 min on 16 vCPUs (Intel Xeon).", "r²SCAN+U+rVV10 single point with independent-particle optics (18 atoms, 80 k-points, 1 k-point for the optics, 50 empty bands, spin-polarised): 1.7 min on 16 vCPUs (Intel Xeon).", "Together these used 1.8 vCPU-hours."]}}